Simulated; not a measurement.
{"formula": "C19H15BrN2O", "space_group": "P-1", "property": "refractive index and optical absorption", "method": {"name": "r²SCAN+rVV10 by independent particles, moved to HSE06's gap, without excitons, local fields, phonons or spin–orbit coupling", "program": "dft", "known_error": "In our tests on three crystals of molecules or rare-gas atoms the refractive index was 6 to 9% too high, partly because their relaxed cells are denser than the measured ones."}, "notes": ["Local fields, which are strong in a molecule or a molecular ion, would lower the index most along its bonds, and can halve the birefringence, though they hardly changed a carbonate's.", "The onsets rest on HSE06's gap, which is too narrow in such crystals, and leave out excitons, which lower a real edge and so take back much of that error, or reverse it. In our two tests, that gap lay 0.3 and 0.4 eV above the measured edge of absorption.", "Coordinates of k are in the reciprocal axes of the conventional cell."], "caution": "Some of these results are doubtful; see the notes after them.", "structure": {"cell": {"a": 8.498, "b": 8.918, "c": 10.985, "alpha": 68.74, "beta": 86.05, "gamma": 80.13}, "sites": [["C", "2i", 0.0146, 0.1819, 0.397], ["C", "2i", 0.0146, 0.2197, 0.1309], ["C", "2i", 0.016, 0.2429, 0.9919], ["C", "2i", 0.1289, 0.778, 0.7978], ["C", "2i", 0.1358, 0.7082, 0.0813], ["C", "2i", 0.1275, 0.7969, 0.6677], ["C", "2i", 0.1254, 0.3943, 0.7092], ["C", "2i", 0.1677, 0.7967, 0.1566], ["C", "2i", 0.1575, 0.1755, 0.3293], ["C", "2i", 0.1603, 0.1909, 0.1982], ["C", "2i", 0.1795, 0.4318, 0.5814], ["C", "2i", 0.1883, 0.2485, 0.8067], ["C", "2i", 0.2472, 0.5751, 0.0778], ["C", "2i", 0.2948, 0.3206, 0.5492], ["C", "2i", 0.3093, 0.754, 0.2254], ["C", "2i", 0.3064, 0.1359, 0.7747], ["C", "2i", 0.3556, 0.1737, 0.6439], ["C", "2i", 0.3877, 0.5307, 0.1488], ["C", "2i", 0.4197, 0.6202, 0.2223], ["H", "2i", 0.0144, 0.1698, 0.4988], ["H", "2i", 0.0374, 0.4807, 0.7359], ["H", "2i", 0.0809, 0.8991, 0.1609], ["H", "2i", 0.1336, 0.547, 0.5072], ["H", "2i", 0.2404, 0.7658, 0.8448], ["H", "2i", 0.2232, 0.5045, 0.0209], ["H", "2i", 0.2699, 0.1563, 0.3776], ["H", "2i", 0.2713, 0.187, 0.0449], ["H", "2i", 0.3334, 0.8239, 0.2827], ["H", "2i", 0.3374, 0.3506, 0.4492], ["H", "2i", 0.3417, 0.9755, 0.9626], ["H", "2i", 0.4436, 0.0854, 0.6193], ["H", "2i", 0.4761, 0.9347, 0.8507], ["H", "2i", 0.4713, 0.4247, 0.1474], ["H", "2i", 0.5291, 0.5856, 0.2779], ["O", "2i", 0.3014, 0.1785, 0.1379], ["N", "2i", 0.155, 0.2143, 0.9395], ["N", "2i", 0.3681, -0.0087, 0.8683], ["Br", "2i", 0.3252, 0.7887, 0.5765]], "relaxed_in": "r²SCAN+rVV10", "starting_structure": "a measured one from the Crystallography Open Database"}, "values": {"refractive_index_at_long_wavelengths": 1.9, "electronic_permittivity": 3.62, "refractive_index_at_589_nm": 2.05, "refractive_index_at_589_nm_by_polarisation": {"at 21° from b": 1.7, "at 40° from a": 2.02, "at 30° from c": 2.38}, "birefringence_at_long_wavelengths": 0.437, "birefringence_at_589_nm": 0.681, "abbe_number": null, "onset_of_direct_absorption_at_1_per_μm_eV": 2.57, "onset_above_band_gap_eV": 0.08, "onset_of_direct_absorption_at_10_per_μm_eV": 2.6, "direct_absorption_at_589_nm_per_μm": 0, "efficiency_of_an_ideal_solar_cell_0.5_μm_thick_by_direct_absorption_percent": 8.8}, "ground_state": {"method": "r²SCAN+rVV10", "program": "dft", "energy_above_hull_meV_per_atom": 228, "magnetic_order": "none"}, "notes_on_the_results": {"notes": ["Every transition is moved up by 0.69 eV, which makes the least direct gap 2.57 eV, as in HSE06. The band gap in HSE06 is 2.49 eV, and without phonons nothing is absorbed between the two.", "The transition across r²SCAN+rVV10's least direct gap, at the zone-boundary point k = (0.5, 0.5, 0), is forbidden or nearly so: its Kane energy 2|p|²/m is under 0.01 eV. The first transition at that point whose mean Kane energy is 1 eV or more lies 2.24 eV higher. But absorption is strong just above that gap, so the transition across the least direct gap doesn't describe the edge.", "Some polarisation reaches 1 per μm at 2.57 eV, but from 3.02 to 3.24 eV none does, and only at 3.92 eV do they all. The first polarisation lies at 42° from c and the last at 16° from b, 58° apart. In between, the strongest absorption falls back to 0.00 per μm, at 3.13 eV.", "Up to 10 eV, the mean ε₂, smoothed by 0.1 eV, has 5 peaks, of which the lowest in energy and the most prominent are 2.6 at 2.7 eV, 1.5 at 3.7 eV, 3.2 at 4.6 eV and 4.6 at 5.9 eV.", "The mean index rises by 0.4970 from 656 to 486 nm, for an Abbe number of 2.1, which doesn't count, since the crystal absorbs at or near those wavelengths.", "Sunlight (AM1.5G) offers 6.3 mA/cm² above the band gap of 2.49 eV, of which a film 500 nm thick on a mirror, with no reflection at its front, absorbs 4.4 by direct transitions. With only the radiative loss of a perfect absorber with that gap, a film's efficiency would be 8.8%.", "A weaker band lies below the main absorption, and the onset at 1 per μm may be either's.", "The remaining notes are on the crystal's structure and ground state.", "Its volume ends 6% smaller than in the measured structure from which it began. The calculation leaves out thermal and zero-point expansion.", "In our tests on crystals of molecules, so narrow a gap in r²SCAN+rVV10 was typically 25 to 40% narrower than HSE06's, which may itself be too narrow."]}, "run_times": {"this_property": ["HSE06 single point with band energies (76 atoms, 12 k-points, bands at 8 k-points): 42 s on 32 vCPUs (AMD EPYC).", "r²SCAN+rVV10 single point with independent-particle optics (76 atoms, 24 k-points, 298 bands, k·p interpolation between the k-points): 59 s on 16 vCPUs (AMD EPYC).", "r²SCAN+rVV10 single point with independent-particle optics (76 atoms, 24 k-points, 1 k-point for the optics, 99 empty bands): 46 s on 16 vCPUs (AMD EPYC).", "Together these used 50 vCPU-minutes."]}}